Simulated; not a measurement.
{"formula": "Zr3MnN", "space_group": "Cmcm", "property": "magnetic ground state among collinear orders", "method": {"name": "r²SCAN", "program": "dft", "known_error": "On metals of V to Ni other than oxides and halides in our tests, it told rightly whether a magnet has a net moment or is an antiferromagnet in 82 of 96, made strong magnets' net moments 14% too large on average, and gave moments to 13 of 22 that have no magnetic order. Its competing phases and elements may have used any of our builds. Put on one zero, their energies agreed within 0.13 meV per atom in nine of ten, but about one magnetic run in fifty ended in another state."}, "notes": ["The moments are spins alone, and a site's is that within a sphere whose radius is about 0.4 of its atom's shortest bond.", "A label such as Zr1 counts that element's sites, in the structure's order.", "Plain r²SCAN's moments in the antiferromagnetic metals that we tested were about right where the measured ones are large, but 1 to 2 μB too high where those are about 2 μB or less. Plain r²SCAN also gives moments, small or large, to many metals that have no magnetic order."], "caution": "Some of these results are doubtful; see the notes after them.", "values": {"magnetic_order": "antiferromagnetic", "kind_of_order_is_decided_in_this_method": true, "net_moment_μB_per_formula_unit": 0.0, "site_moments_μB": {"Zr1": [0.12, -0.12], "Zr2": [0.04, -0.04], "Mn": [3.66, -3.66]}, "list_of_orders": [{"order": "spins opposed in none of the Mn–Mn pairs at 3.30 Å, half at 4.81 Å and all at 6.04 Å", "energy_meV_per_magnetic_atom": -33}, {"order": "the ground state's order (spins opposed in none of the Mn–Mn pairs at 3.30 Å, all at 4.81 Å and none at 6.04 Å)", "energy_meV_per_magnetic_atom": -30}, {"order": "spins opposed in none of the Mn–Mn pairs at 3.30 Å, half at 4.81 Å and none at 6.04 Å", "energy_meV_per_magnetic_atom": -19.6}, {"order": "spins opposed in none of the Mn–Mn pairs at 3.30 Å, none at 4.81 Å and all at 6.04 Å", "energy_meV_per_magnetic_atom": -11.4}, {"order": "parallel spins", "energy_meV_per_magnetic_atom": 0}, {"order": "spins opposed in all of the Mn–Mn pairs at 3.30 Å, half at 4.81 Å and half at 6.04 Å", "energy_meV_per_magnetic_atom": 4.2}]}, "structure": {"cell": {"a": 3.296, "b": 11.748, "c": 8.932}, "sites": [["Zr", "4c", 0, 0.0472, 0.25], ["Zr", "8f", 0, 0.3721, 0.0485], ["Mn", "4c", 0, 0.7442, 0.25], ["N", "4a", 0, 0, 0]], "relaxed_in": "r²SCAN", "starting_structure": "a calculated one from the Alexandria database"}, "ground_state": {"method": "r²SCAN", "program": "dft", "energy_above_hull_meV_per_atom": 30}, "notes_on_the_results": {"notes": ["By their coarse meshes of k-points, the list's energies can be several meV off.", "Spins are parallel out to 3.30 Å, and opposed in all of the Mn–Mn pairs at 4.76 Å and in none at 6.10 Å. The spins form alternating (001) layers, 4.5 Å apart.", "This is the lowest state found from 11 collinear starts. The list's distances and energies, per Mn, are from rougher runs with fewer k-points, on the structure relaxed from parallel spins. With the two compared states relaxed and with the full k-points, this state lies 41 meV per Mn below parallel spins. The order that is lowest in the list ends 0.7 meV per Mn above this one. The list leaves out further states, from −10.8 up."]}}